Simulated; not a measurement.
{"formula": "BiInSe2", "space_group": "C2/m", "property": "optical response and colour of a metal", "method": {"name": "r²SCAN+rVV10", "program": "dft", "known_error": "In our tests on 21 metals, its reflectance near 633 nm missed the measured one by 4 percentage points in the median, but by 19 to 28 in copper, TiN and AuAl₂, and in an earlier test by 38 in VN."}, "notes": ["The spectrum is that of independent particles, without local fields or spin–orbit coupling. The free electrons' damping isn't calculated, but taken as 0.1 eV. The transitions between bands are smeared by 0.1 eV, and their lifetimes, which would smooth peaks and dips, are left out.", "A reflectance is a flat surface's at normal incidence, and the colour is that of its mirror reflection in daylight. They and ε are means over polarisations. The film is free-standing and has that mean ε, and the sunlight is AM1.5G. The sphere is far smaller than the wavelength, and a value for a range is a mean over photon energy."], "caution": "Some of these results are doubtful; see the notes after them.", "values": {"unscreened_plasma_energy_of_free_electrons_eV": null, "polarisation_of_plasmon_and_onset": "none, as they are those of the mean ε", "lowest_plasmon_eV": null, "interband_onset_eV": 0.68, "reflectance_percent": {"450 nm": 42, "550 nm": 38, "633 nm": 36, "650 nm": 36}, "permittivity_at_633_nm": {"ε1": 14, "ε2": 6.7}, "interband_ε2": {"0.5 eV": 0.05, "0.75 eV": 1.8, "1 eV": 3.4, "1.25 eV": 4.0, "1.5 eV": 4.6, "2 eV": 7.0, "3 eV": 13, "5 eV": 7.2}, "colour_CIELAB": {"L*": 68, "a*": 0, "b*": -4, "C*": 4}, "sunlight_absorbed_by_an_opaque_piece_percent": 64, "daylight_through_a_10_nm_film_percent": 38, "width_of_hyperbolic_range_eV": 0.0, "absorption_of_a_small_sphere_in_water_um2_per_um3": {"400 to 700 nm": 7.6, "700 to 1350 nm": 1.8}, "mean_interband_ε2_from_800_to_2500_nm": 2.9}, "structure": {"cell": {"a": 17.454, "b": 4.116, "c": 6.714, "beta": 90.51}, "sites": [["Bi", "4i", 0.247, 0, 0.6695], ["In", "2a", 0, 0, 0], ["In", "2d", 0, 0.5, 0.5], ["Se", "4i", 0.0865, 0, 0.6612], ["Se", "4i", 0.4141, 0, 0.8302]], "relaxed_in": "r²SCAN+rVV10", "starting_structure": "a calculated one from the Alexandria database"}, "ground_state": {"method": "r²SCAN+rVV10", "program": "dft", "energy_above_hull_meV_per_atom": 42, "magnetic_order": "none"}, "notes_on_the_results": {"notes": ["In this method it is a semimetal, whose few free carriers depend on how the Fermi level is smeared. Their plasma energy comes out about 0.5 eV (0.7 at 15° from a, 0.6 along b and 0.3 at 15° from c), which is too rough to count as a value, and the plasmon gets none either.", "Up to 8 eV, the mean ε₂ of the transitions between bands has local peaks of 15 at 2.8 eV, 13 at 4.2 eV and 7.3 at 5.9 eV. It first reaches 1 at 0.68 eV.", "At 633 nm, by axis, ε is 12 + 5.0i along b, 12 + 4.2i along c and 18 + 11i along a. Depending on the polarisation, the reflectance runs from 33 to 43%, a contrast of 10 points.", "The absorption of a small sphere of it in water has no strong, clear peak between 0.5 and 5 eV, but rises to 61 μm² per μm³ by 5 eV. The sphere's plasmon needs ε₁ near −3.5 and a small ε₂.", "From 3.97 eV to 6.09 eV, ε₁ is negative for one polarisation and positive for another. But to count as hyperbolic it has to be larger in size than ε₂ in both, and no such range is 0.05 eV wide. Within that stretch it comes nearest at 4.31 eV, where ε is −5.3 + 15i at 16° from a and 4.5 + 13i at 16° from c.", "The remaining notes are on the crystal's structure and ground state.", "Spin–orbit coupling takes the ground state's density of states at the Fermi level from 0.02 to 0.04 per eV per atom."]}, "run_times": {"this_property": ["r²SCAN+rVV10 single point with independent-particle optics (8 atoms, 144 k-points, 66 empty bands): 32 min on 4 vCPUs (AMD EPYC)."]}}